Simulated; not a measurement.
{"formula": "BaYFe2O5", "space_group": "Pmma", "property": "Bader charges", "method": {"name": "r²SCAN+U (U = 2.5 eV on Fe), with Bader's analysis of the density", "program": "our DFT code", "known_error": "In our tests on over 100 crystals, our DFT code's and VASP's mean charges of an element differed by 0.01 e in the median, and by about 0.3 e at most, in perchlorates, where our DFT code's match a calculation with all the electrons."}, "notes": ["Sites are numbered by element in the order of the structure's list, and are given only where an element's atoms differ by 0.05 e or more.", "A Bader charge is not an oxidation state: in a salt it's usually smaller, and in an alloy it also counts how the atoms share the space.", "Our own script averages the atoms' charges, and gives any maximum of the density on a bond between two like atoms of a non-metal or metalloid to those atoms.", "The remaining notes are on the crystal's structure and ground state.", "In our tests on oxides, the gap in r²SCAN with a U missed measured ones by 0.5 eV on average, and was about as often too wide as too narrow.", "r²SCAN+U can choose the wrong magnetic order, or give one to a crystal that really has none."], "caution": "The crystal's structure or ground state is in some doubt; see the notes after the results.", "structure": {"cell": {"a": 8.069, "b": 3.844, "c": 7.568}, "sites": [["Ba", "2a", 0, 0, 0], ["Y", "2c", 0, 0, 0.5], ["Fe", "2f", 0.25, 0.5, 0.255], ["Fe", "2f", 0.25, 0.5, 0.731], ["O", "2e", 0.25, 0, 0.3143], ["O", "2e", 0.25, 0, 0.6775], ["O", "2f", 0.25, 0.5, 0.0051], ["O", "4j", 0.0127, 0.5, 0.3126]], "relaxed_in": "r²SCAN+U (U = 2.5 eV on Fe)", "starting_structure": "a measured one from the Crystallography Open Database"}, "values": {"mean_charges_e": {"Ba": 1.56, "Y": 2.25, "Fe": 1.58, "O": -1.39}, "charges_of_unlike_sites_e": {"Fe1": 1.77, "Fe2": 1.38}, "mean_basin_volumes_Å3": {"Ba": 22.1, "Y": 12.1, "Fe": 9.2, "O": 12.9}}, "ground_state": {"method": "r²SCAN+U", "program": "our DFT code", "energy_above_hull_meV_per_atom": 19, "magnetic_order": "antiferromagnetic"}, "notes_on_the_results": {"notes": ["The remaining notes are on the crystal's structure and ground state.", "The lowest calculated mixture of competing phases rests on the fitted energy of Fe, with which that metal's compounds are usually off by 0.1 eV for each of its atoms, and seldom by over 0.3. Alloys and other metal-rich compounds of Fe are left out in r²SCAN+U, and one of them might lower the mixture."]}, "run_times": {"this_property": ["Our DFT code, r²SCAN+U single point with Bader charges (36 atoms, 96 k-points, spin-polarised): 50 s on 16 vCPUs (AMD EPYC)."]}}